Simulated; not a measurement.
{"formula": "SnGe2Te2Se", "space_group": "Cmc2_1", "property": "band gap under pressure", "method": {"name": "r²SCAN+rVV10, from cells of slightly less and more volume with the shape and atoms relaxed, at 0 K", "program": "dft", "known_error": "In our tests of r²SCAN on nine mostly stiff crystals without moments, the gap's dE/d ln V was on average 1.0 eV from the measured one and its dE/dP 7 meV per GPa, though a soft crystal's error per GPa can be many times that."}, "notes": ["Its molecules, chains or layers are only weakly bound to one another, so the modulus, and any slope per GPa, is rough.", "The slopes leave out spin–orbit coupling, which can change them."], "caution": "Some of these results are doubtful; see the notes after them.", "structure": {"cell": {"a": 11.629, "b": 11.333, "c": 6.115}, "sites": [["Sn", "4a", 0, 0.1656, 0], ["Ge", "8b", 0.1623, 0.3202, 0.4842], ["Te", "8b", 0.1735, 0.3507, 0.9551], ["Se", "4a", 0, 0.1726, 0.466]], "relaxed_in": "r²SCAN+rVV10", "starting_structure": "a calculated one from the Alexandria database"}, "values": {"gap_slope_with_pressure_meV_per_GPa": -212, "gap_slope_with_log_volume_eV": 3.13, "least_direct_gap_slope_with_log_volume_eV": 2.43, "hydrostatic_bulk_modulus_GPa": 14.7}, "ground_state": {"method": "r²SCAN+rVV10", "program": "dft", "energy_above_hull_meV_per_atom": 147, "band_gap_eV": 0.45, "band_gap_with_spin_orbit_eV": 0.42, "magnetic_order": "none"}, "notes_on_the_results": {"notes": ["With 2% less and more volume (steps of 0.02 in ln V), and the shape and atoms relaxed, the pressure changes by +0.32 and −0.27 GPa, which is a bulk modulus of 14.7 GPa. Each 1% of volume changes a by 0.14%, b by 0.59% and c by 0.27%.", "The r²SCAN+rVV10 gap changes by −64 meV when squeezed and by +61 meV when stretched, so dE/d ln V is 3.13 eV and dE/dP is −212.4 meV per GPa.", "The least direct gap changes by −49 meV when squeezed and by +48 meV when stretched, so its dE/d ln V is 2.43 eV and its dE/dP is −165.0 meV per GPa.", "In this method a strain lowers the structure's energy, so it is mechanically unstable, and these results are for it with its symmetry kept.", "The remaining notes are on the crystal's structure and ground state.", "In r²SCAN+rVV10, a gap as narrow as this crystal's is often half the real one, or less."]}, "run_times": {"this_property": ["r²SCAN+rVV10 relaxation in a fixed cell, 8 runs (12 atoms, 96 k-points): from 13 s (1 step) to 31 s (4 steps) on 16 vCPUs, summing to 3.2 min.", "r²SCAN+rVV10 single point with band energies, 3 runs (12 atoms, 54 k-points, bands at 27 k-points): 8 to 21 s each on 16 vCPUs, summing to 42 s.", "Together these used 63 vCPU-minutes."]}}